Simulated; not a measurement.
{"formula": "Ni14GaP", "space_group": "P4/mmm", "property": "plasma frequency and Fermi velocity", "method": {"name": "r²SCAN", "program": "The DFT code and BoltzTraP2 26.3.1", "known_error": "In our tests on 28 metals, its plasma frequencies missed the measured ones by 13% in the median and were mostly too high, most of all in the magnets Fe and FeSn, at 1.7 and 2.6 times the measured."}, "notes": ["BoltzTraP2 interpolated the bands from 1960 irreducible k-points. The sums over the Fermi surface are at 300 K, without spin–orbit coupling. The plasma frequency is Drude's, unscreened. All electrons are taken to have one mean free path λ, which isn't calculated. Correlations that make electrons heavier are left out.", "These are the figures of the magnetic order that is given, and can change much with that order.", "The remaining notes are on the crystal's structure and ground state.", "r²SCAN can give a metal moments that are too large, or that the real one lacks, and can choose the wrong order."], "values": {"plasma_frequency_eV": 3.66, "rms_fermi_velocity_1e5_m_per_s": 2.17, "resistivity_times_mean_free_path_1e-16_ohm_m2": 11.0, "lowest_plasma_frequency_eV": 3.37, "highest_plasma_frequency_eV": 3.79, "resistivity_times_mean_free_path_along_best_axis_1e-16_ohm_m2": 10.4, "resistivity_times_mean_free_path_along_worst_axis_1e-16_ohm_m2": 12.4, "spin_polarisation_of_current_percent": 44}, "structure": {"cell": {"a": 4.958, "c": 6.914}, "sites": [["Ni", "1a", 0, 0, 0], ["Ni", "1c", 0.5, 0.5, 0], ["Ni", "2e", 0, 0.5, 0.5], ["Ni", "2f", 0, 0.5, 0], ["Ni", "8r", 0.2536, 0.2536, 0.2497], ["Ga", "1b", 0, 0, 0.5], ["P", "1d", 0.5, 0.5, 0.5]], "relaxed_in": "r²SCAN", "starting_structure": "a calculated one from the Alexandria database"}, "ground_state": {"method": "r²SCAN", "program": "dft", "energy_above_hull_meV_per_atom": 87, "magnetic_order": "ferromagnetic"}, "notes_on_the_results": {"notes": ["The plasma frequency is 3.79 eV in the ab plane and 3.37 along c, with a root mean square of 3.66.", "The resistivity times λ is 10.4 × 10⁻¹⁶ Ω m² in the ab plane and 12.4 along c, with a harmonic mean of 11.0.", "The mean plasma frequency is 3.10 eV for the majority spin and 1.94 eV for the minority spin, which add in squares. In these sums the two spins have 0.15 and 1.00 states per eV and atom, with root-mean-square velocities of 5.03 and 1.23 × 10⁵ m/s. With one relaxation time, the current's spin polarisation is 44%, in favour of the majority spin."]}, "run_times": {"this_property": ["r²SCAN single point with band energies, 22 runs (16 atoms, 1,280 k-points, spin-polarised): from 29 s (bands at 60 k-points) to 2.2 min (bands at 280 k-points) on 16 vCPUs, summing to 32 min.", "BoltzTraP2, band interpolation and Boltzmann transport, 5 runs (16 atoms): from 8 s (25 bands, 60 irreducible k-points) to 37 s (26 bands, 1,960 irreducible k-points) on 4 vCPUs (Intel Xeon), summing to 78 s.", "Together these used 8.6 vCPU-hours."]}}